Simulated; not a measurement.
{"formula": "Nb6Zn7", "space_group": "R-3m", "property": "dilute substitutional solute", "of": {"solute": "Ba"}, "method": {"name": "r²SCAN supercell, relaxed in a fixed cell and corrected for its strain", "program": "dft", "known_error": "In pure non-magnetic metals, plain r²SCAN missed 22 measured heats of solution by 0.13 eV on average and up to 0.5, 32 changes of volume by 0.6 Å³ and up to 3.8, with transition metals' the worst, and 18 bindings with a vacancy by 0.07 eV and up to 0.2, and all three heats at saturation were 0.3 to 0.7 eV too high; no compound was checked."}, "notes": ["One atom of Ba took the place of one of Nb or Zn in a supercell of 52 atoms that repeats every 10.1 Å, and the atoms were relaxed in the fixed cell. Each of five unlike sites was calculated.", "An element's sites are numbered in the order in which the structure lists them."], "structure": {"cell": {"a": 5.049, "c": 27.27}, "sites": [["Nb", "6c", 0, 0, 0.1648], ["Nb", "6c", 0, 0, 0.3508], ["Nb", "6c", 0, 0, 0.4554], ["Zn", "3a", 0, 0, 0], ["Zn", "18h", 0.1641, 0.8359, 0.7419]], "relaxed_in": "r²SCAN", "starting_structure": "a calculated one from the Materials Project"}, "values": {"replaces": "Nb", "site": ["Nb", "6c", 0, 0, 0.3508], "heat_of_solution_from_its_element_eV": 3.53, "chemical_potential_of_the_replaced_atom_for_that_heat_from_its_element_eV": -0.09, "heat_of_solution_at_saturation_eV": 3.61, "change_of_volume_Å3_per_solute_atom": 16.2}, "ground_state": {"method": "r²SCAN", "program": "dft", "energy_above_hull_meV_per_atom": 0, "magnetic_order": "none"}, "notes_on_the_results": {"notes": ["Its heat of solution on Nb2 is 3.53 eV, counted from bcc Ba (space group Im-3m). That is for the growth of the host that favours the solute most, with a chemical potential, counted from the element at 0 K, of −0.09 eV for Nb, in equilibrium with solid NbZn₂ from the Materials Project. The heat would be 3.89 eV on Nb1, 4.71 eV on Zn1, 4.91 eV on Nb3 and 5.46 eV on Zn2, in the growth that favours each. So those differences needn't be site preferences. The Ba prefers the site of Nb2 to that of Zn1 by 1.26 eV where the host is grown poorest in Nb, and the site of Nb2 to that of Zn1 by 1.09 eV where it is poorest in Zn. At saturation the heat on Nb2 is 3.61 eV, with chemical potentials, counted from the elements at 0 K, of −0.07 eV for Ba and −0.08 eV for Nb, in equilibrium with solid Ba₂Zn₃ from Alexandria and solid Ba₂Zn from the Materials Project. That heat depends on how stable solid Ba₂Zn₃ really is, for which only a predicted structure was used. The higher the heat at saturation, the less dissolves.", "With the Ba on Nb2, relaxing moves the nearest atoms: 4 Nb by 0.05 Å outwards; 12 Zn by 0.09 to 0.19 Å outwards. The Ba ends 0.11 Å off the site, and as nearest neighbours has 12 Zn at 3.00 to 3.12 Å and 4 Nb at 3.01 to 3.09 Å. By the cell's stress and the host's bulk modulus, each atom of Ba would swell the crystal by 16.2 Å³, or 105% of a mean atom's volume. For the fixed cell's strain, 0.11 eV has been taken off its energy there. For a large misfit, larger cells changed the heats by up to 0.2 eV in our three tests, and may change them by more. This state has no moments, and no run started with one on the solute.", "On Nb1 the Ba would change the volume by +12.3 Å³, and has 9 Nb at 2.90 to 3.23 Å and 6 Zn at 3.01 to 3.07 Å. On Zn1 it would change the volume by +20.1 Å³, and has 6 Zn at 2.79 Å and 6 Nb at 3.04 Å. On Nb3 it would change the volume by +14.5 Å³, and has 2 Nb at 2.58 to 2.95 Å and 6 Zn at 2.96 Å. On Zn2 it would change the volume by +17.7 Å³, and has 5 Zn at 2.67 to 2.84 Å and 7 Nb at 2.88 to 3.13 Å.", "No site between the atoms was calculated. Each cell was relaxed again after the Ba had been pushed 0.3 Å off its place, so that no symmetry could hold it. That gained no more than 0.02 eV. A lower form may still have been missed. Zero-point motion and the entropy of vibrations are left out."]}, "run_times": {"this_property": ["Choice of a supercell: 2 s on 16 vCPUs (AMD EPYC).", "r²SCAN single point, 13 runs: from 12 s (13 atoms, 864 k-points) to 2.7 min (52 atoms, 6×6×6 k-mesh) on 16 vCPUs (AMD EPYC), summing to 12 min.", "r²SCAN relaxation in a fixed cell, 15 runs (52 atoms, 25 k-points): from 14 s (7 steps) to 1.8 min (8 steps) on 16 vCPUs (AMD EPYC), summing to 12 min.", "Together these used 6.4 vCPU-hours.", "Its runs, timed or not, include those on the perfect crystal, but not any shared ones behind its elements' energies and its competing phases."]}}